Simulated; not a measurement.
{"formula": "GdInF6", "space_group": "Fm-3m", "property": "magnetocrystalline anisotropy and orbital moments", "method": {"name": "r²SCAN with spin–orbit coupling, by second variation with a local stand-in for r²SCAN's exchange–correlation kernel in the spins' response", "program": "dft", "known_error": "We haven't tested its orbital moments against measurements."}, "notes": ["These values belong to the calculated collinear order, which may well not be the real one, and another order would have others.", "The crystal and its order are cubic, so to second order in the coupling no direction is favoured. The fourth-order constant that is left isn't calculated.", "Orbital moments are means over a site's atoms, within atomic spheres, in second variation, and positive where parallel to the atom's spin.", "The finest k-mesh has 64 points, with 95 empty bands and a smearing of 0.05 eV.", "The remaining notes are on the crystal's structure and ground state.", "The gap of a halide in r²SCAN is typically 25 to 35% too narrow, by our tests.", "r²SCAN can choose the wrong magnetic order, or give one to a crystal that really has none."], "caution": "The crystal's structure or ground state is in some doubt; see the notes after the results.", "structure": {"cell": {"a": 8.583}, "sites": [["Gd", "4a", 0, 0, 0], ["In", "4b", 0.5, 0.5, 0.5], ["F", "24e", 0.2584, 0, 0]], "relaxed_in": "r²SCAN", "starting_structure": "a calculated one from the Alexandria database"}, "values": {"anisotropy_constant_MJ_per_m3": null, "spin_magnetisation_T": 0.52, "orbital_moments_μB": {"spins along a": {"Gd": 0.011}}}, "ground_state": {"method": "r²SCAN", "program": "dft", "energy_above_hull_meV_per_atom": 71, "magnetic_order": "ferromagnetic", "kind_of_order_is_decided_in_this_method": false}, "notes_on_the_results": {"notes": ["Spin–orbit coupling is added to the collinear state by second variation. In r²SCAN the spin moments within atomic spheres are Gd 6.84 μB. Without spin–orbit coupling, and on a rough k-mesh, the gap is about 6.2 eV.", "The remaining notes are on the crystal's structure and ground state.", "The magnetic order is undecided, since the lowest states are too close to rank with confidence.", "The gap depends on the order: in r²SCAN and on the same k-points, another state, with opposed spins and no net moment, has a gap that is 0.06 eV wider."]}, "run_times": {"this_property": ["r²SCAN single point with force-theorem magnetic anisotropy (8 atoms, 4×4×4 k-mesh, spin-polarised): 28 s on 4 vCPUs (Intel Xeon)."]}}